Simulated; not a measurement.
{"formula": "Ba5Sb2P", "space_group": "C2/c", "property": "Bader charges", "method": {"name": "r²SCAN+rVV10, with Bader's analysis of the density", "program": "our DFT code", "known_error": "In our tests on over 100 crystals, our DFT code's and VASP's mean charges of an element differed by 0.01 e in the median, and by about 0.3 e at most, in perchlorates, where our DFT code's match a calculation with all the electrons."}, "notes": ["Sites are numbered by element in the order of the structure's list, and are given only where an element's atoms differ by 0.05 e or more.", "A Bader charge is not an oxidation state: in a salt it's usually smaller, and in an alloy it also counts how the atoms share the space.", "Our own script averages the atoms' charges, and gives any maximum of the density on a bond between two like atoms of a non-metal or metalloid to those atoms.", "Electrons between the atoms, as in an electride, count as an atom's unless the density has a maximum there.", "The values leave out spin–orbit coupling."], "caution": "The crystal's structure or ground state is in some doubt; see the notes after the results.", "values": {"mean_charges_e": {"Ba": 1.16, "Sb": -1.94, "P": -1.91}, "charges_of_unlike_sites_e": {"Ba1": 0.94, "Ba2": 1.16, "Ba3": 1.27}, "mean_basin_volumes_Å3": {"Ba": 35.2, "Sb": 60.0, "P": 43.5}}, "structure": {"cell": {"a": 18.537, "b": 8.064, "c": 9.104, "beta": 93.71}, "sites": [["Ba", "4e", 0, 0.0761, 0.25], ["Ba", "8f", 0.0895, 0.3755, 0.925], ["Ba", "8f", 0.2212, 0.0698, 0.3093], ["Sb", "8f", 0.102, 0.2138, 0.5683], ["P", "4c", 0.25, 0.25, 0]], "relaxed_in": "r²SCAN+rVV10", "starting_structure": "a calculated one from the Alexandria database"}, "ground_state": {"method": "r²SCAN+rVV10", "program": "our DFT code", "energy_above_hull_meV_per_atom": 59, "magnetic_order": "ferromagnetic", "kind_of_order_is_decided_in_this_method": false}, "notes_on_the_results": {"notes": ["The remaining notes are on the crystal's structure and ground state.", "The crystal lies 59 meV per atom above another structure of this formula, one built by analogy with a form of Sr₅Sb₂P, in space group Pnma.", "The magnetic order is undecided, since a rougher run with opposed spins, which are slight within the atomic spheres, ended near or below parallel spins and wasn't followed up. DFT often gives a metal weak moments that the real one lacks, so this one's may not be real.", "The ground state's bands, in r²SCAN+rVV10, touch or overlap only slightly, and that functional can close a real gap."]}, "run_times": {"this_property": ["Our DFT code, r²SCAN+rVV10 single point with Bader charges (16 atoms, 144 k-points, spin-polarised): 87 s on 16 vCPUs (AMD EPYC)."]}}